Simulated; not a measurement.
{"formula": "MgF2", "space_group": "P4_2/mnm", "property": "shifts of the vibrations at Γ with pressure", "method": {"name": "harmonic modes at Γ, from force constants by perturbation theory in r²SCAN, in cells with 2% less and more volume, with the shape and atoms relaxed", "program": "The DFT code, with our own scripts for the modes and their slopes", "known_error": "In our tests on 14 insulators without moments, half of 62 measured slopes, all under 10 cm⁻¹ per GPa, were met within 0.4, and nine in ten within 1.1."}, "notes": ["A Grüneisen parameter is −d ln ν/d ln V, and a slope is that times the frequency over the bulk modulus, both at zero pressure and 0 K.", "In our tests, two codes' Grüneisen parameters differed by up to 0.15 for lines above 170 cm⁻¹, and mostly by up to 0.4 for those from 90 to 150, and none under 90 was compared. For a line near 90 cm⁻¹ that pressure softens fast, they were −5.9 and −4.4.", "Polar modes are taken at their transverse frequencies.", "The remaining notes are on the crystal's structure and ground state.", "The gap of a halide in r²SCAN is typically 25 to 35% too narrow, by our tests."], "values": {"highest_mode_slope_cm-1_per_GPa": 7.2, "highest_mode_gruneisen_parameter": 1.46, "least_gruneisen_parameter_of_modes_from_50_cm-1": -5.9, "modes": [{"frequency_cm-1": 85, "symmetry": "B1g", "allowed_in": "Raman", "gruneisen_parameter": -5.9, "slope_cm-1_per_GPa": -4.8, "kinetic_energy_and_motion": "F 100%"}, {"frequency_cm-1": 207, "symmetry": "B1u", "allowed_in": "neither Raman nor infrared", "gruneisen_parameter": 0.16, "slope_cm-1_per_GPa": 0.3, "kinetic_energy_and_motion": "Mg 55%, F 45%"}, {"frequency_cm-1": 246, "symmetry": "Eu", "allowed_in": "infrared", "gruneisen_parameter": -0.03, "slope_cm-1_per_GPa": -0.1, "kinetic_energy_and_motion": "F 72%, Mg 28%"}, {"frequency_cm-1": 298, "symmetry": "Eg", "allowed_in": "Raman", "gruneisen_parameter": 1.63, "slope_cm-1_per_GPa": 4.6, "kinetic_energy_and_motion": "F 100%"}, {"frequency_cm-1": 299, "symmetry": "A2g", "allowed_in": "neither Raman nor infrared", "gruneisen_parameter": 0.56, "slope_cm-1_per_GPa": 1.6, "kinetic_energy_and_motion": "F 100%"}, {"frequency_cm-1": 408, "symmetry": "A2u", "allowed_in": "infrared", "gruneisen_parameter": 1.71, "slope_cm-1_per_GPa": 6.7, "kinetic_energy_and_motion": "Mg 61%, F 39%; stretches Mg–F"}, {"frequency_cm-1": 413, "symmetry": "A1g", "allowed_in": "Raman", "gruneisen_parameter": 1.97, "slope_cm-1_per_GPa": 7.8, "kinetic_energy_and_motion": "F 100%; stretches Mg–F"}, {"frequency_cm-1": 417, "symmetry": "Eu", "allowed_in": "infrared", "gruneisen_parameter": 1.62, "slope_cm-1_per_GPa": 6.5, "kinetic_energy_and_motion": "Mg 98%"}, {"frequency_cm-1": 431, "symmetry": "B1u", "allowed_in": "neither Raman nor infrared", "gruneisen_parameter": 1.89, "slope_cm-1_per_GPa": 7.8, "kinetic_energy_and_motion": "F 55%, Mg 45%; stretches Mg–F"}, {"frequency_cm-1": 461, "symmetry": "Eu", "allowed_in": "infrared", "gruneisen_parameter": 2.1, "slope_cm-1_per_GPa": 9.3, "kinetic_energy_and_motion": "F 65%, Mg 35%; stretches Mg–F"}, {"frequency_cm-1": 517, "symmetry": "B2g", "allowed_in": "Raman", "gruneisen_parameter": 1.46, "slope_cm-1_per_GPa": 7.2, "kinetic_energy_and_motion": "F 100%; stretches Mg–F"}], "bulk_modulus_GPa": 105, "percent_change_of_axes_for_1_percent_of_volume": {"a": 0.36, "c": 0.27}}, "measured": ["The measured highest Raman-active phonon that isn't an LO mode is 515 cm⁻¹, at room temperature, by Raman scattering, on a single crystal (Porto et al., Physical Review, 1967).", "A measured frequency includes anharmonicity, which a harmonic one leaves out, and a mode that the measurement doesn't see can lie higher.", "Measured: bulk modulus 99.1 GPa.", "Measured: bulk modulus 101.5 GPa (rutile, single crystal, 293 K, adiabatic, Hill average from single-crystal constants, ultrasonic pulse).", "Measured: bulk modulus 101.32 GPa (tetragonal)."], "structure": {"cell": {"a": 4.622, "c": 3.046}, "sites": [["Mg", "2a", 0, 0, 0], ["F", "4f", 0.303, 0.303, 0]], "relaxed_in": "r²SCAN", "starting_structure": "a calculated one from the Materials Project"}, "ground_state": {"method": "r²SCAN", "program": "dft", "energy_above_hull_meV_per_atom": 0, "magnetic_order": "none"}, "notes_on_the_results": {"notes": ["A separate calculation of its harmonic spectrum, by frozen waves, found no imaginary mode at its own wavevectors.", "The remaining notes are on the crystal's structure and ground state.", "The crystal's relaxation began in space group Pnnm with 6 atoms in the primitive cell, and ended within 0.03 Å of the higher symmetry of space group P4_2/mnm."]}, "run_times": {"this_property": ["r²SCAN relaxation in a fixed cell, 5 runs (6 atoms, 588 k-points): from 6 s (1 step) to 9 s (3 steps) on 4 vCPUs (AMD EPYC), summing to 37 s.", "r²SCAN DFPT Γ-point phonons with their ground state, 3 runs (6 atoms, 128 k-points): 14 to 15 s each on 4 vCPUs (AMD EPYC), summing to 43 s.", "Together these used 5.3 vCPU-minutes."]}}